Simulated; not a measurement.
{"formula": "La3IrSb", "space_group": "Pnma", "property": "electric field gradients and quadrupole couplings", "method": {"name": "r²SCAN+rVV10", "program": "dft", "known_error": "These runs use the DFT code's usual PAW data, as the ground state did."}, "notes": ["The gradients are for atoms at rest. Vzz is the tensor's principal value of largest size. A coupling is the size of eQVzz/h, for the isotope's tabulated quadrupole moment Q (Stone, IAEA, INDC(NDS)-0833, 2021). A site's number counts its element's sites in the structure's order.", "Spin–orbit coupling is left out, which can move the gradients at and beside Ir and Sb. In our tests it moved some heavy elements' by next to nothing, and Bi's in Bi₂Se₃ by over half.", "At La1, La2, La3 and Sb, a coarser mesh of k-points may change the gradient by up to a quarter, or by 0.04 × 10²¹ V/m² where it is small.", "The gradients are those of the magnetic state, whose order, uneven filling of the orbitals or slight distortion can give a site a gradient or an asymmetry that the structure's symmetry forbids. Where it makes a site's atoms differ, the largest is given. An NQR line leaves out the hyperfine field of that order, which would split it."], "caution": "Some of these results are doubtful; see the notes after them.", "structure": {"cell": {"a": 8.498, "b": 4.387, "c": 16.625}, "sites": [["La", "4c", 0.0123, 0.25, 0.0974], ["La", "4c", 0.156, 0.25, 0.7032], ["La", "4c", 0.3494, 0.25, 0.9544], ["Ir", "4c", 0.2788, 0.25, 0.5435], ["Sb", "4c", 0.1366, 0.25, 0.2988]], "relaxed_in": "r²SCAN+rVV10", "starting_structure": "a calculated one from the Alexandria database"}, "values": {"sites": {"La1": {"Vzz_1e21_V_per_m2": 4.47, "asymmetry": 0.96, "isotope": "139La", "quadrupole_coupling_size_MHz": 22.3, "highest_NQR_line_MHz": 4.3}, "La2": {"Vzz_1e21_V_per_m2": 7.71, "asymmetry": 0.26, "isotope": "139La", "quadrupole_coupling_size_MHz": 38.4, "highest_NQR_line_MHz": 8.17}, "La3": {"Vzz_1e21_V_per_m2": 11.0, "asymmetry": 0.14, "isotope": "139La", "quadrupole_coupling_size_MHz": 54.7, "highest_NQR_line_MHz": 11.7}, "Ir": {"Vzz_1e21_V_per_m2": -22.6, "asymmetry": 0.61, "Vzz_axis": "at 56° to its shortest bond (to La)", "isotope": "191Ir", "quadrupole_coupling_size_MHz": 445, "highest_NQR_line_MHz": 236}, "Sb": {"Vzz_1e21_V_per_m2": 3.84, "asymmetry": 0.29, "isotope": "121Sb", "quadrupole_coupling_size_MHz": 50.4, "highest_NQR_line_MHz": 14.9}}}, "ground_state": {"method": "r²SCAN+rVV10", "program": "dft", "energy_above_hull_meV_per_atom": 32, "magnetic_order": "ferromagnetic", "kind_of_order_is_decided_in_this_method": false}, "notes_on_the_results": {"notes": ["By Löwdin's projections in the DFT code, Ir's d orbitals hold 8.08 electrons, and dxy + dx²−y² − (dxz + dyz)/2 − dz² is 0.00, with z along the axis of Vzz. These counts move charge from anions to cations, so they compare only between sites with like neighbours, and to about 0.03 electron. A positive imbalance makes Vzz more positive, but uneven p orbitals, which aren't counted, often outweigh it.", "The gradient at Ir is less sure than the known error says.", "Where the asymmetry is near 1, Vzz's sign and axis say little.", "The remaining notes are on the crystal's structure and ground state.", "Started from a learned potential's guess instead, DFT relaxes the crystal into another form, with space group Pnma and 30.37 Å³ per atom, which is 32 meV per atom lower.", "The crystal lies 32 meV per atom above another structure of this formula, one built by analogy with a form of La₃IrBi, in space group Pnma too but with its atoms arranged differently.", "The magnetic order is undecided, since a rougher run with opposed spins, which are slight within the atomic spheres, ended near or below parallel spins and wasn't followed up. DFT often gives a metal weak moments that the real one lacks, so this one's may not be real."]}, "run_times": {"this_property": ["r²SCAN+rVV10 single point with electric field gradients (20 atoms, 324 k-points, spin-polarised): 4.5 min on 16 vCPUs (Intel Xeon).", "r²SCAN+rVV10 single point with electric field gradients on a coarser k-mesh as a check (20 atoms, 144 k-points, spin-polarised): 3.8 min on 16 vCPUs (Intel Xeon).", "r²SCAN+rVV10 single point (20 atoms, 144 k-points, spin-polarised): 2.8 min on 16 vCPUs (Intel Xeon).", "Together these used 3.0 vCPU-hours."]}}